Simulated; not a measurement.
{"formula": "Sc3CuAu2", "space_group": "P4/mmm", "property": "optical response and colour of a metal", "method": {"name": "r²SCAN", "program": "dft", "known_error": "In our tests on 21 metals, its reflectance near 633 nm missed the measured one by 4 percentage points in the median, but by 19 to 28 in copper, TiN and AuAl₂, and in an earlier test by 38 in VN."}, "notes": ["The spectrum is that of independent particles, without local fields or spin–orbit coupling. The free electrons' damping isn't calculated, but taken as 0.1 eV. The transitions between bands are smeared by 0.1 eV, and their lifetimes, which would smooth peaks and dips, are left out.", "A reflectance is a flat surface's at normal incidence, and the colour is that of its mirror reflection in daylight. They and ε are means over polarisations. The film is free-standing and has that mean ε, and the sunlight is AM1.5G. The sphere is far smaller than the wavelength, and a value for a range is a mean over photon energy. The dip is the lowest clear local minimum from 390 to 750 nm, and its place is only rough.", "r²SCAN puts the filled d bands of Au too high, so any transitions from them begin too low, in a true metal by some tenths of an eV.", "The lowest plasmon is taken as the first energy at which ε₁ rises through zero with an ε₂ under 2, or under 5 if that zero is sharp. The strongest peak of energy loss can lie far higher. Over 8 eV ε₁ often grazes zero, so the plasmon can be many eV wide, and another zero could have counted. Its energy hasn't been tested against measurement."], "structure": {"cell": {"a": 3.34, "c": 10}, "sites": [["Sc", "1a", 0, 0, 0], ["Sc", "2g", 0, 0, 0.3433], ["Cu", "1d", 0.5, 0.5, 0.5], ["Au", "2h", 0.5, 0.5, 0.1718]], "relaxed_in": "r²SCAN", "starting_structure": "a calculated one from the Alexandria database"}, "values": {"unscreened_plasma_energy_of_free_electrons_eV": 5.24, "least_unscreened_plasma_energy_over_polarisations_eV": 4.58, "polarisation_of_plasmon_and_onset": "across c", "lowest_plasmon_eV": 12.25, "interband_onset_eV": null, "reflectance_percent": {"450 nm": 28, "550 nm": 32, "633 nm": 49, "650 nm": 52}, "permittivity_at_633_nm": {"ε1": -3.3, "ε2": 6.3}, "dip_in_reflectance": {"wavelength_nm": 500, "reflectance_percent": 25}, "interband_ε2": {"0.5 eV": 77, "0.75 eV": 30, "1 eV": 12, "1.25 eV": 6.5, "1.5 eV": 6.2, "2 eV": 5.7, "3 eV": 7.5, "5 eV": 8.3}, "plasmonic_quality_−ε1/ε2_at_633_nm": 0.53, "colour_CIELAB": {"L*": 65, "a*": 15, "b*": 10, "C*": 18}, "sunlight_absorbed_by_an_opaque_piece_percent": 40, "daylight_through_a_10_nm_film_percent": 59, "width_of_hyperbolic_range_eV": 0.0, "absorption_of_a_small_sphere_in_water_um2_per_um3": {"400 to 700 nm": 26, "700 to 1350 nm": 8.9}, "mean_interband_ε2_from_800_to_2500_nm": 21}, "ground_state": {"method": "r²SCAN", "program": "dft", "energy_above_hull_meV_per_atom": 10, "magnetic_order": "none"}, "notes_on_the_results": {"notes": ["The free electrons' plasma energy is 5.24 eV (5.5 across c and 4.6 along c). The plasmon is given for light polarised across c, where the crystal conducts best. That polarisation's ε₁ first rises through zero at 2.26 eV, but with an ε₂ of 4.9 that is too damped to count as a plasmon. With such a loss a zero counts only if its width is under a fifth of its energy, and this one's width is 0.96 eV. The lowest zero that is sharp, or has little loss, is the plasmon at 12.25 eV.", "Up to 8 eV, the mean ε₂ of the transitions between bands has a local peak of 11 at 5.7 eV. For light polarised across c, the ε₂ of the transitions between bands is already over 1 at 0.3 eV, the lowest energy that is looked at, so no onset is given. A clear window, in which it stays under 1 just above the plasmon, is looked for only where the plasmon lies under 5 eV.", "Between 0.5 and 5 eV, a small sphere of it in water absorbs with its most prominent peak at 2.10 eV, where its cross-section for each volume is 37 μm² per μm³ and ε is −1.7 + 5.3i for the polarisation that absorbs most. The sphere's plasmon needs ε₁ near −3.5 and a small ε₂.", "From 5.63 eV to 5.90 eV, ε₁ is negative for one polarisation and positive for another. But to count as hyperbolic it has to be larger in size than ε₂ in both, and no such range is 0.05 eV wide. Within that stretch it comes nearest at 5.77 eV, where ε is −1.1 + 11i across c and 1.3 + 12i along c."]}, "run_times": {"this_property": ["r²SCAN single point with independent-particle optics (6 atoms, 486 k-points, 97 bands, k·p interpolation between the k-points): 51 s on 4 vCPUs (AMD EPYC)."]}}